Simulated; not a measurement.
{"formula": "LaNiZn", "space_group": "Pnma", "property": "orbital make-up of the electronic states", "method": {"name": "r²SCAN, with Löwdin's projections of the states", "program": "our DFT code", "known_error": "In our tests on 61 crystals, our DFT code and VASP agreed within 0.05 eV on a centre and 1 point on a share nine times in ten, but another choice of orbitals often changes a share by 10 to 60% of itself, and typically moves a centre by 0.1 eV, or by 0.3 for an early metal's d and 0.7 for a metal's p."}, "notes": ["Our DFT code projects the states on free atoms' orbitals, made orthogonal by Löwdin's method, and our own script averages over energy, so counts and shares are approximate.", "A shell's centre is the mean energy of the middle 80% of its filled states, over all its element's atoms, and its marks are the means around their 10% and 90% points. Its count includes its share of the bonds, so a formally empty shell has one too.", "In our tests against measurement (in arXiv:1505.05245 and arXiv:2007.11150), r²SCAN put the d states of Zn and Cd 1.6 to 3.2 eV too high.", "Energies are from the Fermi level, and states are counted down to −12 eV, or −17 for La 5d and Zn 3d. A shell may have gaps between its marks, so its centre is a mean and needn't be a level. Weight in a distant band can pull a mark far out, and the centre too.", "Densities of states are of both spins, and are converged to about 5%, except beside narrow peaks and in dips. Those at the Fermi level are averaged over about 0.1 eV, so beside a steep edge they take in its tail.", "The rest of the states lies in shells that aren't named, such as most elements' outer s, or in no orbital, as between the atoms. Most metals' empty p shells aren't projected on, so their neighbours' counts and shares take in part of that weight.", "The d shell of La is wide enough to take in part of the neighbours' states, so its weight in the filled states and at the Fermi level can be too high.", "The f shell of La is empty in the free atom, so its count is mixed in from other states, and its weight in the filled states and at the Fermi level depends much on the projection."], "values": {"filled_shells": {"La 5d": {"electrons_per_atom": 2.7, "centre_eV": -2.14, "lower_mark_eV": -5.1, "upper_mark_eV": -0.3}, "La 4f": {"electrons_per_atom": 0.2, "centre_eV": -1.39, "lower_mark_eV": -3.4, "upper_mark_eV": -0.2}, "Ni 3d": {"electrons_per_atom": 8.9, "centre_eV": -1.74, "lower_mark_eV": -2.4, "upper_mark_eV": -1.2}, "Zn 3d": {"electrons_per_atom": 9.9, "centre_eV": -7.18, "lower_mark_eV": -7.4, "upper_mark_eV": -7.0}}, "states_at_the_fermi_level_per_eV_per_atom": 0.69, "mean_states_per_eV_per_atom_in_ranges_from_the_fermi_level": {"−1.5 to 0 eV": 0.85, "−0.3 to 0 eV": 0.78, "0 to 0.3 eV": 0.58, "0 to 1.5 eV": 0.67}, "shares_at_the_fermi_level_percent": {"La 5d": 46, "Ni 3d": 18, "La 4f": 6, "the rest": 30}, "states_at_the_fermi_level_per_eV_per_atom_of_its_element": {"La 5d": 0.95, "La 4f": 0.12, "Ni 3d": 0.36, "Zn 3d": 0.01}}, "structure": {"cell": {"a": 6.932, "b": 4.201, "c": 8.013}, "sites": [["La", "4c", 0.05, 0.25, 0.1829], ["Ni", "4c", 0.2651, 0.25, 0.8824], ["Zn", "4c", 0.128, 0.25, 0.5598]], "relaxed_in": "r²SCAN", "starting_structure": "a guess, made by putting other elements into another crystal's structure, and relaxing or resizing it with learned potentials"}, "ground_state": {"method": "r²SCAN", "program": "our DFT code", "energy_above_hull_meV_per_atom": 5, "magnetic_order": "none"}, "notes_on_the_results": {"notes": ["Within 1.5 eV of the Fermi level the density of states, per eV and atom and averaged over about 0.1 eV, is highest (3.70) at the lower end of that range. Within 1.5 eV of the Fermi level it is lowest (0.44) at +0.35 eV."]}, "run_times": {"this_property": ["Our DFT code, r²SCAN single point with density of states (12 atoms, 225 k-points, 1,280-point k-mesh for the density of states): 61 s on 16 vCPUs (Intel Xeon)."]}}